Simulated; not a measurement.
{"formula": "NaUO3", "space_group": "Pnma", "property": "altermagnetism and spin splitting", "method": {"name": "r²SCAN+U (U = 1 eV on uranium)", "program": "dft", "known_error": "Its classing of a given order agreed with a second analysis for all 137 antiferromagnets in our tests, and r²SCAN overstated the largest splitting by 40% in the one metal that we set against photoemission (Yang et al., arXiv:2405.12575)."}, "notes": ["In the calculated order, spins are opposed in all of the U–U pairs at 4.13 Å and in none at 5.76 Å. The real crystal's pattern can be another.", "The splittings leave out spin–orbit coupling, and are between each band and the same band of the other spin at its k-point. Bands are paired in order of energy, which understates a splitting where they cross.", "A mean splitting is over a k-mesh with points where symmetry allows no splitting, which in our tests made it typically 5% too low, and can hide most of a small one.", "The remaining notes are on the crystal's structure and ground state.", "The moments on uranium are the spins alone, without the orbital moment, which opposes the spin and is usually as large or larger. The real moments on uranium, and their order, may be quite different, or they may vanish.", "In our tests on UO₂, CeO₂ and CeF₃, the gap in r²SCAN+U was about 1 to 3 eV too narrow (against the measured gaps in Chen and Kaltsoyannis, J. Phys. Chem. C 126, 11426, 2022; Lukens et al., Chemical Science, 2023; and Itoh et al., Journal of Luminescence, 2009).", "With spin–orbit coupling a gap in r²SCAN+U is usually too narrow, so it needn't be nearer the real one than the gap without.", "r²SCAN+U can choose the wrong magnetic order, or give one to a crystal that really has none."], "structure": {"cell": {"a": 5.914, "b": 8.281, "c": 5.765}, "sites": [["Na", "4c", 0.0353, 0.25, 0.4933], ["U", "4a", 0, 0, 0], ["O", "4c", 0.4641, 0.25, 0.5998], ["O", "8d", 0.1986, 0.5522, 0.6958]], "relaxed_in": "r²SCAN+U (U = 1 eV on uranium)", "starting_structure": "a measured one from the Crystallography Open Database"}, "values": {"is_altermagnet": true, "largest_spin_moment_within_a_sphere_μB": 0.92, "wave_type": "d", "mean_splitting_in_the_top_1_eV_of_filled_states_eV": 0.0, "mean_splitting_in_the_bottom_1_eV_of_empty_states_eV": 0.01, "largest_splitting_in_those_filled_states_eV": 0.002, "is_clearly_below_other_sorts_of_order": true, "best_other_order_less_best_altermagnet_meV_per_magnetic_atom": 1.8}, "measured": ["Measured: ordered moment 0.2 μB (for U, roughly, at a low temperature, by neutron diffraction, on a powder)."], "ground_state": {"method": "r²SCAN+U", "program": "dft", "energy_above_hull_meV_per_atom": 0, "magnetic_order": "antiferromagnetic"}, "notes_on_the_results": {"notes": ["It is an altermagnet, of d-wave type. No translation or inversion takes one spin's atoms to the other's, but a twofold screw rotation does. So the two spins' bands are split, with a sign that changes across two surfaces through Γ. Of the orders that were searched, the best that isn't an altermagnet lies 1.8 meV per U higher. That compares the best order of each sort on the structure and k-points of the search's rougher runs, and so leaves out what each gains by relaxing. An order that alternates from cell to cell is no altermagnet. For each of the 7 distinct ways to double the cell, the one that is most like this order was also run, with no atom moved from this order's own relaxed structure. The lowest of those, which alternates across the (010) planes, lies 1.8 meV per U higher. The energy that is given for the best other order counts the lowest of the doubled cells too."]}, "run_times": {"this_property": ["r²SCAN+U single point, 8 runs (spin-polarised): from 34 s (20 atoms, 64 k-points) to 3.1 min (40 atoms, 32 k-points) on 16 vCPUs (AMD EPYC), summing to 12 min."]}}